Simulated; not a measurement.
{"formula": "C20H20CoN2O8", "space_group": "P-1", "property": "magnetic ordering temperature, exchange couplings and magnons", "method": {"name": "r²SCAN+rVV10 fit to collinear orders' energies, with a classical Monte Carlo", "program": "The DFT code and UppASD 6.0.2", "known_error": "On insulators in our tests, it came within a quarter of the measured ordering temperature for 8 of 17, and was mostly too high."}, "notes": ["The couplings are from the energies of collinear orders, with the relaxed crystal held. 14 runs were made, in cells of up to 102 atoms. The k-meshes have 12 to 16 points.", "The Curie–Weiss temperature is much rougher than an ordering temperature, and can have the wrong sign where couplings compete.", "With the same couplings, quantum spins S would have mean-field and Curie–Weiss temperatures (S + 1)/S times as large as these classical ones.", "The remaining notes are on the crystal's structure and ground state.", "Without a U, the gap in r²SCAN+rVV10 of a compound with moments on an open d shell can be several times too narrow.", "r²SCAN+rVV10 can choose the wrong magnetic order, or give one to a crystal that really has none."], "caution": "Some of these results are doubtful; see the notes after them.", "values": {"neel_temperature_K": null}, "structure": {"cell": {"a": 5.604, "b": 7.963, "c": 10.545, "alpha": 105.79, "beta": 96.35, "gamma": 98.38}, "sites": [["N", "2i", 0.0036, 0.1942, 0.1842], ["H", "2i", 0.1299, 0.7733, 0.3893], ["H", "2i", 0.1309, 0.9891, 0.6071], ["H", "2i", 0.2375, 0.5589, 0.2482], ["H", "2i", 0.2563, 0.2398, 0.945], ["H", "2i", 0.3188, 0.7344, 0.8786], ["H", "2i", 0.3305, 0.5173, 0.6673], ["H", "2i", 0.3267, 0.1441, 0.2674], ["H", "2i", 0.3406, 0.3512, 0.4884], ["H", "2i", 0.3846, 0.5436, 0.1064], ["H", "2i", 0.4511, 0.111, 0.9289], ["Co", "1a", 0, 0, 0], ["C", "2i", 0.0019, 0.4372, 0.4343], ["C", "2i", 0.1274, 0.7184, 0.1249], ["C", "2i", 0.1752, 0.7115, 0.795], ["C", "2i", 0.1818, 0.5903, 0.6739], ["C", "2i", 0.184, 0.2218, 0.2866], ["C", "2i", 0.1898, 0.3397, 0.4111], ["C", "2i", 0.2935, 0.8706, 0.4371], ["C", "2i", 0.2925, 0.9925, 0.5595], ["C", "2i", 0.3204, 0.6351, 0.1873], ["C", "2i", 0.5035, 0.8773, 0.3773], ["O", "2i", 0.0886, 0.36, 0.8964], ["O", "2i", 0.2055, 0.8607, 0.0975], ["O", "2i", 0.3257, 0.1493, 0.9815], ["O", "2i", 0.4698, 0.2399, 0.7394]], "relaxed_in": "r²SCAN+rVV10", "starting_structure": "a measured one from the Crystallography Open Database"}, "ground_state": {"method": "r²SCAN+rVV10", "program": "dft", "energy_above_hull_meV_per_atom": 193, "magnetic_order": "antiferromagnetic"}, "notes_on_the_results": {"notes": ["The fit is too poor for any of the figures below to be given as a value. Such a misfit comes from couplings of more than two spins, from orbitals that are filled differently in different orders, or from longer couplings than could be fitted.", "They are fitted to E = −Σ J e·e over pairs of unit vectors, so a positive J favours parallel spins. There are 4 couplings, out to 10.5 Å, which take in those of longer bonds. Of the couplings, 3 are too small to tell from none, and taken as none. The fit misses the energies by 0.36 meV per spin, where those energies span 1.3 meV per spin. The spins are Co 3.0 μB, by the orders' net moments.", "The chief couplings in meV, each with the first atom's number of such neighbours and how their spins lie: Co–Co −0.33 (2 at 5.60 Å, opposed).", "All of one atom's couplings add up to: Co +0.66 meV. In such a sum each counts as positive where it favours this order. In the model, parallel spins lie 0.66 meV per spin above this order, with the structure held.", "In the model this order is stable against every small turn, so no spiral, canting or other order lies lower.", "In a classical Monte Carlo (UppASD) it orders at 0.09 K, against 2.6 K in mean field. Its couplings of over a twentieth of the strongest join the spins only into chains. The Monte Carlo's figure then rests on what little holds the order together, and on the shape of the sample that was simulated, so it isn't given as a value. Whether and where the real crystal orders would also depend on quantum fluctuations and on the anisotropy, which is left out. The Curie–Weiss temperature is −2.6 K.", "Magnons, by UppASD's linear spin-wave theory without anisotropy: their band is 0.44 meV wide, and long waves travel at 0.38 km/s in the fastest direction. The long waves' speed in the slowest direction couldn't be settled.", "The remaining notes are on the crystal's structure and ground state.", "Its volume ends 6% smaller than in the measured structure from which it began. The calculation leaves out thermal and zero-point expansion."]}, "run_times": {"this_property": ["r²SCAN+rVV10 single point, 14 runs (102 atoms, spin-polarised): from 22 s (12 k-points) to 44 s (16 k-points) on 16 vCPUs (AMD EPYC), summing to 7.3 min.", "UppASD, classical Heisenberg Monte Carlo temperature scan with the model's ground state and spin waves (2 spins and 2 couplings per cell, supercells of some thousands of spins): 30 s on 16 vCPUs (AMD EPYC).", "Together these used 2.1 vCPU-hours."]}}